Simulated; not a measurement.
{"material": "amorphous As₁₅Ge₁₀Se₇₅", "family": "selector and phase-change alloys", "design": {"base": "Se", "second": "Ge", "second_percent": 10, "third": "As", "third_percent": 15, "fourth": null, "fourth_percent": 0}, "nominal_atomic_percent": {"As": 15.0, "Ge": 10.0, "Se": 75.0}, "method": "One cell of this glass, which learned potentials quenched from the melt and DFT then relaxed. One cell's values scatter about the glass's. The melts were cooled under a load, which was chosen to bring six trial glasses near their measured densities. So fast a quench leaves more disorder than a real glass has, and the composition may really crystallise or unmix. VASP then calculated the cells in r²SCAN+rVV10 at one k-point, without spin. A cell counts as relaxed if no force is over 0.15 eV/Å. A learned potential proposes how the ions follow a strain or a field, and directions in which it slides are pinned. That can leave one cell's modulus a fifth too high. The moduli are Voigt's averages, an upper bound. Neighbours are counted within 0.4 Å of the sum of their covalent radii but not across four-membered rings, and their means are over the atoms. The mean bond length averages each kind of bond's median. The formation energy is from the elements' crystals and molecules, whose runs had their own cutoff and k-meshes, with no correction. The electrons' responses are plain r²SCAN's. The spectrum is of independent electrons on a finer mesh, with the empty bands raised by HSE06's shift. Tauc's line is fitted where α is 100,000 to 400,000 per cm. The index is at 1550 nm, from that spectrum alone. The index leaves out the defects' absorption, below the Tauc gap or under 0.25 eV in r²SCAN. A nearly gapless cell's index can be a fifth from the others'.", "check_against_measurements": {"summary": "Against measurements on chalcogenide films and glasses, this method's mean error, and its root-mean-square error in a change, were: density 3% low and 4% (32 cases, and 1 with no value); Young's modulus 14% low and 20% (32 cases); index 7% high and 11% (18 cases); dielectric constant κ 4% high and 24% (8 cases, and 2 with no value); Tauc gap 22% low and 29% (27 cases). Over amorphous materials of all sorts, they were 1% high and 2% for 50 bond lengths, and 1% high and 13% for 53 coordination numbers. Between like materials the Tauc gap did no better than predicting no change. There were too few cases to judge dielectric constant κ. No formation energy or thermal conductivity was compared.", "properties": {"density": {"bar": "met", "least_change_taken_as_resolved": "10%"}, "Young's modulus": {"bar": "missed, with an error in a change of 20%, against a bar of 13% and 44% for predicting no change", "least_change_taken_as_resolved": "22%"}, "refractive index": {"bar": "missed, with an error in a change of 11%, against a bar of 3.5% and 22% for predicting no change", "least_change_taken_as_resolved": "13%"}, "mean bond length": {"bar": "missed, with an error in a change of 2.7% among films, against a bar of 2% and 22% for predicting no change", "least_change_taken_as_resolved": "4%"}, "mean coordination number": {"bar": "missed, with an error in a change of 13% (15% among films), against a bar of 10% and 69% for predicting no change", "least_change_taken_as_resolved": "17%"}}, "failed": {"Tauc gap, between like materials": "an error in a change of 29%, against a bar of 9% and 24% for predicting no change"}}, "atoms_in_the_cell": {"As": 14, "Ge": 10, "Se": 73}, "density_g_per_cm3": 4.278, "youngs_modulus_gpa": 13.405, "mean_coordination": 2.351, "mean_bond_length_angstrom": 2.39, "formation_energy_ev_per_atom": -0.06, "static_dielectric_constant": 8.168, "refractive_index": 2.6, "tauc_gap_ev": 1.641, "bulk_modulus_gpa": 11.046, "shear_modulus_gpa": 5.165, "electronic_dielectric_constant": 6.618, "hse06_gap_between_levels_at_gamma_ev": 1.714, "failures": [], "structure_from_the_learned_potential": {"cubic_cell_side_angstrom": 14.272, "positions_angstrom": {"As": [[13.635, 5.445, 7.716], [3.098, 6.77, 6.939], [9.03, 2.277, 10.908], [9.862, 13.6, 4.683], [3.257, 9.805, 8.11], [11.263, 3.726, 6.154], [8.185, 7.016, 12.338], [5.831, 2.87, 9.112], [13.716, 12.853, 12.099], [6.364, 6.052, 1.846], [10.877, 0.729, 7.989], [9.072, 8.862, 2.108], [2.496, 14.116, 3.813], [2.575, 4.076, 8.455]], "Ge": [[0.618, 4.018, 13.827], [4.602, 2.468, 2.234], [12.248, 4.33, 11.376], [8.344, 9.907, 11.059], [12.487, 1.462, 13.419], [1.887, 10.695, 11.793], [5.209, 11.483, 10.834], [2.936, 6.559, 14.239], [3.01, 1.233, 7.024], [10.139, 12.172, 9.134]], "Se": [[7.327, 9.186, 13.054], [9.855, 6.56, 14.056], [12.208, 13.276, 9.093], [0.186, 9.058, 11.607], [10.734, 8.638, 0.373], [9.662, 11.841, 11.436], [1.313, 12.202, 13.5], [2.25, 10.48, 6.007], [9.529, 7.949, 10.537], [9.046, 2.557, 3.392], [13.258, 3.078, 7.396], [5.223, 4.504, 3.334], [10.215, 8.142, 4.108], [9.955, 10.238, 7.759], [3.667, 13.036, 9.836], [2.037, 7.224, 4.827], [2.229, 6.345, 11.972], [11.401, 5.96, 7.002], [7.264, 6.679, 5.915], [0.065, 11.16, 6.391], [6.473, 12.886, 12.307], [7.233, 1.671, 4.592], [1.296, 0.083, 5.912], [5.256, 0.433, 6.772], [6.81, 3.063, 11.295], [13.466, 5.889, 10.09], [11.752, 0.35, 5.737], [12.051, 4.042, 3.825], [3.487, 0.513, 13.792], [11.987, 9.144, 8.28], [0.202, 1.841, 0.369], [4.033, 9.748, 11.942], [1.846, 7.929, 8.651], [8.764, 13.776, 8.074], [13.133, 6.07, 3.868], [2.382, 8.813, 0.528], [8.051, 5.794, 7.931], [4.612, 4.869, 9.518], [1.473, 11.163, 2.768], [6.774, 10.483, 9.346], [5.05, 13.069, 14.15], [3.404, 3.46, 6.281], [10.645, 2.72, 14.245], [14.071, 9.569, 2.811], [10.053, 0.555, 2.628], [9.146, 11.258, 2.301], [1.652, 11.833, 9.673], [2.067, 4.01, 11.938], [12.894, 5.24, 13.502], [2.33, 1.773, 9.234], [6.658, 11.815, 4.867], [4.612, 2.539, 14.141], [9.894, 4.531, 11.016], [5.109, 7.702, 3.063], [12.799, 2.025, 11.107], [5.692, 9.722, 1.875], [2.391, 2.137, 3.127], [6.033, 0.648, 2.877], [11.072, 11.801, 3.581], [8.961, 6.16, 4.348], [5.246, 6.059, 13.981], [0.554, 13.359, 2.6], [0.034, 8.749, 0.556], [5.372, 12.32, 6.714], [8.962, 1.486, 13.238], [12.069, 13.434, 13.758], [7.716, 3.482, 7.673], [4.91, 11.38, 3.234], [12.673, 10.666, 11.643], [1.756, 5.062, 1.348], [4.771, 8.459, 6.7], [13.097, 9.137, 6.247], [0.906, 5.172, 4.736]]}}, "structure_relaxed_by_dft": {"cubic_cell_side_angstrom": 14.304, "positions_angstrom": {"As": [[13.483, 5.669, 7.687], [3.098, 6.849, 7.057], [9.123, 2.269, 11.091], [9.982, 13.579, 4.611], [3.244, 10.017, 8.042], [11.008, 3.944, 6.207], [8.215, 6.979, 12.43], [5.826, 2.601, 9.234], [13.626, 12.907, 12.066], [6.462, 5.921, 1.788], [10.848, 0.773, 8.036], [9.08, 8.774, 2.322], [2.475, 14.08, 3.784], [2.616, 4.132, 8.422]], "Ge": [[0.663, 4.048, 13.812], [4.718, 2.356, 2.152], [12.319, 4.392, 11.368], [8.363, 9.92, 11.15], [12.538, 1.552, 13.426], [1.889, 10.962, 11.696], [5.31, 11.591, 10.903], [3.02, 6.527, 14.195], [2.884, 1.271, 6.916], [10.081, 12.189, 9.164]], "Se": [[7.326, 9.14, 13.121], [9.847, 6.478, 14.194], [12.155, 13.281, 9.077], [0.194, 9.349, 11.313], [10.748, 8.501, 0.595], [9.592, 11.932, 11.489], [1.207, 12.308, 13.493], [2.198, 10.623, 5.924], [9.586, 7.965, 10.663], [9.152, 2.495, 3.191], [13.095, 3.305, 7.309], [5.267, 4.388, 3.273], [10.106, 8.009, 4.386], [9.946, 10.146, 7.932], [3.92, 13.353, 10.06], [2.242, 7.04, 4.805], [2.266, 6.344, 11.935], [11.16, 6.116, 7.214], [7.052, 6.373, 5.939], [0.03, 11.371, 6.336], [6.555, 12.808, 12.568], [7.378, 1.582, 4.426], [1.141, 0.24, 5.751], [5.087, 0.453, 6.51], [6.865, 2.969, 11.382], [13.569, 5.937, 10.082], [11.671, 0.538, 5.761], [11.894, 4.307, 3.904], [3.448, 0.46, 13.814], [12.104, 9.268, 8.345], [0.239, 1.871, 0.335], [3.981, 9.892, 11.878], [1.787, 8.158, 8.621], [8.747, 13.832, 8.076], [13.252, 6.145, 4.107], [2.508, 8.8, 0.429], [7.918, 5.505, 7.939], [4.664, 4.637, 9.616], [1.504, 11.142, 2.712], [6.824, 10.503, 9.406], [4.908, 12.971, 14.245], [3.526, 3.48, 6.279], [10.769, 2.874, 0.028], [14.22, 9.468, 2.754], [10.304, 0.496, 2.573], [9.215, 11.181, 2.425], [1.867, 12.267, 9.662], [2.11, 4.007, 11.921], [12.989, 5.312, 13.494], [2.094, 1.8, 9.075], [6.653, 11.754, 5.05], [4.639, 2.463, 14.097], [9.963, 4.552, 11.011], [5.251, 7.6, 3.031], [12.86, 2.079, 11.109], [5.804, 9.711, 1.968], [2.531, 2.07, 3.086], [6.175, 0.529, 2.713], [11.251, 11.803, 3.48], [8.841, 6.018, 4.438], [5.326, 5.972, 13.947], [0.572, 13.343, 2.479], [0.171, 8.679, 0.513], [5.388, 12.403, 6.869], [8.954, 1.701, 13.483], [12.021, 13.564, 13.728], [7.707, 3.191, 7.75], [4.887, 11.172, 3.459], [12.581, 10.702, 11.792], [1.821, 5.073, 1.309], [4.754, 8.552, 6.78], [13.076, 9.358, 6.24], [1.026, 5.057, 4.742]]}}, "run_times": ["melt and quench on a learned NEP in LAMMPS, and an anneal on PET-MAD-S 1.6, 6 runs (97 to 103 atoms): 620 to 705 s each on 4 vCPUs (Intel Xeon).", "r²SCAN+rVV10 relaxation in VASP, 6 runs (97 to 103 atoms): 350 to 1,711 s each on 16 vCPUs (AMD EPYC, Intel Xeon).", "r²SCAN response to a field in VASP, 4 runs (97 to 103 atoms): 839 to 1,569 s each on 16 vCPUs (AMD EPYC, Intel Xeon).", "r²SCAN+rVV10 force constants in VASP, 4 runs (97 to 103 atoms): 381 to 1,048 s each on 16 vCPUs (AMD EPYC, Intel Xeon).", "r²SCAN+rVV10 elastic constants in VASP, 6 runs (97 to 103 atoms): 562 to 1,424 s each on 16 vCPUs (AMD EPYC, Intel Xeon).", "HSE06 levels in VASP, 4 runs (97 to 103 atoms): 119 to 260 s each on 16 vCPUs (AMD EPYC).", "r²SCAN optical spectrum in VASP, 4 runs (97 to 103 atoms): 343 to 481 s each on 16 vCPUs (AMD EPYC)."]}